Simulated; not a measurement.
{"formula": "Ca3Au2In3", "space_group": "P-62m", "property": "Bader charges", "method": {"name": "r²SCAN, with Bader's analysis of the density", "program": "our DFT code", "known_error": "In our tests on over 100 crystals, our DFT code's and VASP's mean charges of an element differed by 0.01 e in the median, and by about 0.3 e at most, in perchlorates, where our DFT code's match a calculation with all the electrons."}, "notes": ["A Bader charge is not an oxidation state: in a salt it's usually smaller, and in an alloy it also counts how the atoms share the space.", "Our own script averages the atoms' charges, and gives any maximum of the density on a bond between two like atoms of a non-metal or metalloid to those atoms.", "Electrons between the atoms, as in an electride, count as an atom's unless the density has a maximum there.", "The values leave out spin–orbit coupling."], "values": {"mean_charges_e": {"Ca": 1.38, "Au": -1.38, "In": -0.46}, "mean_basin_volumes_Å3": {"Ca": 14.1, "Au": 32.0, "In": 32.2}}, "structure": {"cell": {"a": 7.763, "c": 3.889}, "sites": [["Ca", "3f", 0.4092, 0, 0], ["Au", "2d", "1/3", "2/3", 0.5], ["In", "3g", 0.7669, 0, 0.5]], "relaxed_in": "r²SCAN", "starting_structure": "a calculated one from the Alexandria database"}, "ground_state": {"method": "r²SCAN", "program": "our DFT code", "energy_above_hull_meV_per_atom": 47, "magnetic_order": "none"}, "run_times": {"this_property": ["Our DFT code, r²SCAN single point with Bader charges (8 atoms, 637 k-points): 35 s on 4 vCPUs (AMD EPYC)."]}}